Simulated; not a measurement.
{"formula": "ZnO", "space_group": "P6_3mc", "property": "point defect", "of": {"defect": "interstitial Mg"}, "method": {"name": "HSE06 supercell at one k-point, with the atoms relaxed from where r²SCAN left them after a search in PBEsol, and corrected for its size, with r²SCAN's changes of energy in a larger supercell of 140 atoms", "program": "VASP 6.6.1, with our DFT code for the band gap and the permittivities, and pydefect 0.10.1 for the correction", "known_error": "This sort of defect wasn't checked systematically, but donors' levels deeper than 0.1 eV were 0.3 eV from measured ones on average, and anion vacancies' 0.5 eV; those tests had no larger supercell and no relaxation in the hybrid. This method failed a later check on impurities of many sorts, though it would have passed without the cases in Ge. It missed 11 of 52 measured levels, and we allowed at most a fifth. With each missed one put at a band edge, it was off by 17% of the gap on average, and a guess of mid-gap by 24%. That leaves out 54 more, which it hadn't settled or hadn't been run for. Of the 33 in hosts other than Ge it missed 2, and was off by 9%, against that guess's 24%."}, "notes": ["Charges from +2 to 0 were calculated, in a supercell of 72 atoms whose images lie 9.7 Å apart. There, at one mean-value k-point, away from Γ, VASP relaxed seven defect structures with PBEsol, and then, with r²SCAN, the best at each charge that the defect held. A relaxation stops, often at its first step in the second functional, once it is predicted to gain under 4 meV more in the first or 8 meV in the second, and that gain is counted. One that runs out of steps may have up to 50 meV left. The size correction (after Kumagai and Oba) uses a static permittivity of 8.8 to 9.7 by axis.", "Only its likeliest places were calculated, so a lower one may have been missed. Only the nearest neighbours are listed, so longer bonds may be left out.", "The remaining notes are on the crystal's structure and ground state.", "The gap of an oxide of Zn, Cd, In or tetravalent Sn in r²SCAN is often half the real one."], "caution": "Some of these results are doubtful; see the notes after them.", "structure": {"cell": {"a": 3.235, "c": 5.212}, "sites": [["Zn", "2b", "1/3", "2/3", 0], ["O", "2b", "1/3", "2/3", 0.3795]], "relaxed_in": "r²SCAN", "starting_structure": "a measured one from the Crystallography Open Database"}, "values": {"host_band_gap_eV": 2.53, "stable_charges": [2, 1, 0], "further_charges_may_be_stable": true, "transition_levels": [{"charges": "+2/+1", "above_valence_band_eV": 2.4, "below_conduction_band_eV": 0.13, "kind": "shallow donor"}, {"charges": "+1/0", "above_valence_band_eV": 2.49, "below_conduction_band_eV": 0.03, "kind": "shallow donor"}]}, "ground_state": {"method": "r²SCAN", "program": "our DFT code", "energy_above_hull_meV_per_atom": 0, "magnetic_order": "none"}, "notes_on_the_results": {"notes": ["VASP then relaxed the perfect cell and two of the defect's structures in HSE06, on the same lattice. The perfect cell's atoms hardly moved. The valence-band top is the perfect cell's highest level, moved by r²SCAN's step from its k-point to the true top, and the gap of 2.5 eV is HSE06's by our DFT code.", "With r²SCAN, VASP also relaxed the states that are stable or nearly so in a larger supercell, of 140 atoms whose images lie 12.4 Å apart, and corrected them likewise. That changed their energies by −0.16 eV at +2. HSE06 wasn't run in that cell, and its energies at those charges are given the same changes.", "As the Fermi level rises through the gap, the defect's charge goes from +2 to +1, then 0. (+2/+1) is shallow: no deeper state of its electron was found, and a hydrogen-like model with a calculated band mass of 0.2 free-electron masses binds it by roughly 0.13 eV. (+1/0) is shallow: no deeper state of its electron was found, and a hydrogen-like model with a calculated band mass of 0.2 free-electron masses binds it by roughly 0.034 eV. No negative state was found to be stable in the gap.", "Counting from the valence-band top, the study from r²SCAN's energies, in the same gap, has (+2/+1) shallow, about 0.13 eV from the conduction-band bottom by a hydrogen-like model; (+1/0) shallow, about 0.034 eV from the conduction-band bottom by a hydrogen-like model.", "At a charge of +2, it has 5 O at 1.93 to 2.18 Å, and one Zn atom has moved 0.9 Å away from it.", "In HSE06 some of the charge is in a band at a charge of +1, so that state is left out.", "The defect's own relaxation in HSE06 gained 0.01 eV at +2.", "No run was made at a negative charge, since the search stops where PBEsol shows no level of the defect's own for more electrons, so such a state isn't ruled out.", "These further numbers aren't settled. A state at a charge of +1 isn't counted, since some of the charge is in a band. If it is counted, then by HSE06's own states, at +2 and +1, (+2/+1) lies 0.19 eV inside the conduction band. The energy of so spread an electron depends on the cell. At its one k-point, the perfect crystal's lowest empty level lies 0.88 eV above the conduction-band bottom, and the electron gains up to 0.15 eV by exchange with itself.", "A shallow level's depth isn't the hybrid's own, since the model takes its mass and permittivity from the study in r²SCAN. HSE06 often makes so wide a gap too narrow, by a few tenths of an eV or, in the widest, by over 2 eV, so levels may lie further from one edge or both than is given, and one just inside the true gap may be missed.", "The functionals r²SCAN and HSE06 agree that this defect can turn positive (a donor level), and that it is stable at a charge of +2, +1 and 0. A level counts here however deep it is, and needn't dope the crystal. Further charges may be stable in each. Of the levels that can be compared, (+2/+1) differs most: r²SCAN and HSE06 make it shallow by the same hydrogen-like model, and differ by under 1% of the gap. These results aren't independent: the hybrid starts from r²SCAN's structures and spins and tries no other charge, and r²SCAN takes HSE06's band edges. The defect wasn't calculated in DD-RSH-CAM.", "Across a series of dopants between the atoms in this crystal, r²SCAN and HSE06 agree on the trend of the levels that both give as values. Among 7 dopants, 15 pairs of those levels have the same charges and lie at least 5% of the gap apart in some functional, and both put 15 of these pairs in the same order. That leaves out any level that one of them doesn't settle, on which they may agree less. On whether a dopant can turn positive, negative, both or neither anywhere in the gap, they agree for 7 of the 7 whose stable charges both give. DD-RSH-CAM has too few of those levels to be compared."]}, "run_times": {"this_property": ["Our DFT code, r²SCAN single point (4 atoms, 245 k-points): 4 s on 4 vCPUs (Intel Xeon Platinum 8488C).", "Our DFT code, HSE06 single point with band energies (4 atoms, 405 k-points, bands at 1 k-point): 16 s on 16 vCPUs (AMD EPYC).", "Our DFT code, r²SCAN single point with band energies (4 atoms, 486 k-points, bands at 4 k-points): 6 s on 4 vCPUs (Intel Xeon Platinum 8488C).", "Our DFT code, r²SCAN DFPT Γ-point phonons, permittivity and Born charges with their ground state (4 atoms, 600 k-points, further k-points of its own for the field's response): 44 s on 4 vCPUs (Intel Xeon).", "pydefect, finite-size charge corrections, 9 runs: 2 to 3 s each on 4 vCPUs (Intel Xeon), summing to 19 s.", "Its runs, timed or not, include those on the perfect crystal, and the semilocal search for the defect's structures."]}}